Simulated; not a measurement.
{"formula": "CuInSe2", "space_group": "I-42d", "property": "the elastic constants, and the bulk, shear and Young's moduli", "method": {"name": "small strains, starting from the crystal as relaxed in RPBE", "program": "our DFT code", "run_in": "RPBE", "as_run": ["Our DFT code strained the relaxed crystal, in RPBE."], "in_general": "The cell is strained slightly along each independent direction, its atoms are relaxed, and the elastic constants are read from the stresses, in the ground state's own method and magnetic order. The moduli are Hill's means for a dense polycrystal at 0 K. They say how a perfect crystal gives at first, and nothing of when it yields or breaks. Our DFT code, VASP or ABINIT gives the forces and stresses, and our own scripts fit the constants to them. Outside our DFT code they also relax the atoms, and they correct VASP's stress for its cutoff."}, "notes": ["Our DFT code strained the relaxed crystal, in RPBE."], "structure": {"cell": {"a": 5.946, "c": 11.964}, "sites": [["Cu", "4a", 0, 0, 0], ["In", "4b", 0, 0, 0.5], ["Se", "8d", 0.2208, 0.25, 0.125]], "relaxed_in": "RPBE", "starting_structure": "a measured one from the Crystallography Open Database"}, "values": {"bulk_modulus_in_GPa": 46, "shear_modulus_in_GPa": 21, "Young's_modulus_in_GPa": 54}, "notes_on_the_results": {"notes": ["Elastic constants in GPa (atoms relaxed under strains of about 2%, x along a and y in the plane of a and b): C₁₁ = 62.8, C₁₂ = 37.5, C₁₃ = 37.7, C₃₃ = 63.6, C₄₄ = 29.1, C₆₆ = 29.0.", "A polycrystal, by Hill's mean: bulk modulus 46.1 GPa, shear modulus 20.9 GPa, Young's modulus 54.4 GPa, Poisson's ratio 0.30."]}, "run_times": {"this_calculation": ["Our DFT code, RPBE relaxation in a fixed cell for the elastic constants, 4 runs (8 atoms, 12×12×12 k-mesh): from 97 s (5 steps) to 16 min (7 steps) on 16 vCPUs, summing to 25 min."]}}